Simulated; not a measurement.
{"formula": "RhZn", "space_group": "Pm-3m", "property": "phonon-limited electrical resistivity", "method": {"name": "Harmonic phonons and their coupling to the electrons by linear response in r²SCAN, without spin–orbit coupling, and then the Boltzmann equation, whose result our own script scales to the converged plasma energy", "program": "dft", "known_error": "In our tests it gave 0.35 to 1.6 times the measured resistivities of 37 compounds, and typically 0.85 times."}, "notes": ["The mesh of phonons stands for a supercell 13 Å wide. The electrons' smearing of 0.4 eV, with which the phonons were calculated, can hide a weak charge-density wave. For the sums over the Fermi surface, the phonons and their coupling were interpolated onto a much denser mesh.", "The wire is a square one along an edge of the cubic cell, whose walls scatter every electron diffusely. Wires in other directions may differ: in our two tests on cubic metals, they gave up to 7% more in NiAl, and about twice as much in ReO₃.", "In our tests on 20 superconductors, λ in r²SCAN was typically 1.5 times the value inferred from experiment."], "caution": "Some of these results are doubtful; see the notes after them.", "structure": {"cell": {"a": 2.985}, "sites": [["Rh", "1a", 0, 0, 0], ["Zn", "1b", 0.5, 0.5, 0.5]], "relaxed_in": "r²SCAN", "starting_structure": "a calculated one from the Materials Project"}, "values": {"resistivity_300K_microohm_cm": 4.6, "resistivity_rise_300K_percent_per_K": 0.35, "resistivity_77K_microohm_cm": 0.82, "resistivity_of_8nm_wire_along_best_of_three_axes_300K_microohm_cm": 15, "current_weighted_mean_free_path_300K_nm": 17, "drude_lifetime_300K_fs": 20, "electronic_thermal_conductivity_by_wiedemann_franz_300K_W_per_m_K": 160, "plasma_energy_eV": 7.3, "root_mean_square_fermi_speed_1e6_m_per_s": 0.78, "states_of_both_spins_at_fermi_level_per_eV_per_atom": 0.45, "electron_phonon_coupling_lambda": 0.21, "transport_electron_phonon_coupling": 0.22, "phonon_energy_below_which_half_of_the_transport_coupling_lies_meV": 14, "phonon_energy_below_which_half_of_the_resistivity_at_77K_lies_meV": 12}, "ground_state": {"method": "r²SCAN", "program": "dft", "energy_above_hull_meV_per_atom": 0, "magnetic_order": "none"}, "notes_on_the_results": {"notes": ["In μΩ cm, the resistivity is 1207 times the transport coupling, λ_tr, over the square of the plasma energy in eV, times 0.97 for how fully 300 K excites the phonons, and times 0.96 for the rest: the current favours the states that scatter least, and the bands change within kT of the Fermi level. The rise with temperature and the value at 77 K are by Ziman's formula, which at 77 K lay 10 to 80% above the full Boltzmann equation in our tests.", "The mean free path isn't scaled to the converged plasma energy, and its convergence with the mesh for the Fermi surface wasn't checked. With an eighth of the points on the mesh for the Fermi surface, the resistivity comes out within 1%, and the wire's differs by under 1%. The full mesh's density of states is within 3% of the converged one. The phonons' own mesh wasn't refined. At q = (0.5, 0, 0) and q = (0.5, 0.5, 0) in the reciprocal axes of the cell that is given, where a distortion would double the primitive cell, the phonons are merely interpolated, so an instability there could be missed."]}, "run_times": {"this_property": ["r²SCAN single point (2 atoms, 500 k-points): 2 s on 4 vCPUs (Intel Xeon 6975P-C).", "r²SCAN relaxation, 2 runs (2 atoms): 4 s (3,456 k-points, 4 steps) and 5 s (8,788 k-points, 2 steps) on 4 vCPUs (AMD EPYC).", "r²SCAN DFPT electron–phonon coupling with its ground state, Boltzmann resistivity and Eliashberg equations (2 atoms, 1,458 k-points, 54-point q-mesh, 27,648-point fine k- and q-mesh): 3.6 min on 16 vCPUs (Intel Xeon).", "Together these used 59 vCPU-minutes."]}}